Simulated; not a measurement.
{"formula": "RbBr·H2O", "space_group": "Pmma", "property": "orbital make-up of the electronic states", "method": {"name": "r²SCAN+rVV10, with Löwdin's projections of the states", "program": "our DFT code", "known_error": "In our tests on 61 crystals, our DFT code and VASP agreed within 0.05 eV on a centre and 1 point on a share nine times in ten, but another choice of orbitals often changes a share by 10 to 60% of itself, and typically moves a centre by 0.1 eV, or by 0.3 for an early metal's d and 0.7 for a metal's p."}, "notes": ["Our DFT code projects the states on free atoms' orbitals, made orthogonal by Löwdin's method, and our own script averages over energy, so counts and shares are approximate.", "A shell's centre is the mean energy of the middle 80% of its filled states, over all its element's atoms, and its marks are the means around their 10% and 90% points. Its count includes its share of the bonds, so a formally empty shell has one too.", "What a shell has below the lowest energy that is counted, as in the 2s bands of N, O and F, is left out, so its count can be short.", "Energies are from the valence-band top, and states are counted down to −12 eV, or −17 for Rb 4p. A shell may have gaps between its marks, so its centre is a mean and needn't be a level. Weight in a distant band can pull a mark far out, and the centre too.", "The shares of the highest filled and the lowest empty state are means over any states that are degenerate with them. Those within 0.3 eV can differ, since a flatter band nearby can outweigh that state.", "These states are calculated without spin–orbit coupling, which would split Br 4p and Rb 4p.", "The remaining notes are on the crystal's structure and ground state.", "The gap in r²SCAN+rVV10 is typically 20 to 30% too narrow, by our tests."], "caution": "Some of these results are doubtful; see the notes after them.", "structure": {"cell": {"a": 8.595, "b": 4.774, "c": 5.466}, "sites": [["Rb", "2a", 0, 0, 0], ["O", "2e", 0.25, 0, 0.354], ["H", "4k", 0.25, 0.1609, 0.464], ["Br", "2f", 0.25, 0.5, 0.7754]], "relaxed_in": "r²SCAN+rVV10", "starting_structure": "a calculated one, made by putting other elements into a structure from the Materials Project or the Crystallography Open Database and relaxing it with the learned potential PET-OMat"}, "values": {"filled_shells": {"Rb 4p": {"electrons_per_atom": 6.0, "centre_eV": -8.59, "lower_mark_eV": -8.7, "upper_mark_eV": -8.5}, "O 2p": {"electrons_per_atom": 5.1, "centre_eV": -3.5, "lower_mark_eV": -6.9, "upper_mark_eV": -1.2}, "H 1s": {"electrons_per_atom": 0.4, "centre_eV": -6.36, "lower_mark_eV": -6.9, "upper_mark_eV": -2.9}, "Br 4p": {"electrons_per_atom": 5.7, "centre_eV": -0.33, "lower_mark_eV": -0.6, "upper_mark_eV": -0.2}}, "shares_within_0.3_eV_of_the_valence_band_top_percent": {"Br 4p": 95, "O 2p": 3, "the rest": 2}, "shares_within_0.3_eV_of_the_conduction_band_bottom_percent": {"H 1s": 6, "Br 4p": 2, "O 2p": 1, "the rest": 91}, "shares_of_the_highest_filled_state_percent": {"Br 4p": 97, "O 2p": 2, "the rest": 1}, "shares_of_the_lowest_empty_state_percent": {"H 1s": 6, "the rest": 93}}, "ground_state": {"method": "r²SCAN+rVV10", "program": "our DFT code", "energy_above_hull_meV_per_atom": 35, "magnetic_order": "none"}, "notes_on_the_results": {"notes": ["The highest energy at which Rb 4p holds most of the states is −8.42 eV, and the next band begins 1.45 eV above that.", "The rest of the states lies in shells that aren't named, such as most elements' outer s, or in no orbital, as between the atoms. At the conduction-band bottom it is so large that the named shells are a poor description. Most metals' empty p shells aren't projected on, so their neighbours' counts and shares take in part of that weight."]}, "run_times": {"this_property": ["Our DFT code, r²SCAN+rVV10 single point with density of states (10 atoms, 90 k-points, 840-point k-mesh for the density of states): 15 s on 16 vCPUs (Intel Xeon)."]}}